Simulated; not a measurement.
{"formula": "La3NiIr2Zn3", "space_group": "P-62m", "property": "plasma frequency and Fermi velocity", "method": {"name": "r²SCAN", "program": "The DFT code and BoltzTraP2 26.3.1", "known_error": "In our tests on 28 metals, its plasma frequencies missed the measured ones by 13% in the median and were mostly too high, most of all in the magnets Fe and FeSn, at 1.7 and 2.6 times the measured."}, "notes": ["BoltzTraP2 interpolated the bands from 629 irreducible k-points. The sums over the Fermi surface are at 300 K, without spin–orbit coupling. The plasma frequency is Drude's, unscreened. All electrons are taken to have one mean free path λ, which isn't calculated. Correlations that make electrons heavier are left out."], "values": {"plasma_frequency_eV": 3.46, "rms_fermi_velocity_1e5_m_per_s": 3.96, "resistivity_times_mean_free_path_1e-16_ohm_m2": 17.9, "lowest_plasma_frequency_eV": 3.25, "highest_plasma_frequency_eV": 3.84, "resistivity_times_mean_free_path_along_best_axis_1e-16_ohm_m2": 13.5, "resistivity_times_mean_free_path_along_worst_axis_1e-16_ohm_m2": 21.4}, "structure": {"cell": {"a": 7.319, "c": 3.975}, "sites": [["La", "3f", 0.4181, 0, 0], ["Ni", "1a", 0, 0, 0], ["Ir", "2d", "1/3", "2/3", 0.5], ["Zn", "3g", 0.7785, 0, 0.5]], "relaxed_in": "r²SCAN", "starting_structure": "a calculated one from the Open Quantum Materials Database"}, "ground_state": {"method": "r²SCAN", "program": "dft", "energy_above_hull_meV_per_atom": 15, "magnetic_order": "none"}, "notes_on_the_results": {"notes": ["The plasma frequency is 3.25 eV in the ab plane and 3.84 along c, with a root mean square of 3.46. On their own k-mesh, these sums have 0.60 states per eV and atom at the Fermi level.", "The resistivity times λ is 21.4 × 10⁻¹⁶ Ω m² in the ab plane and 13.5 along c, with a harmonic mean of 17.9."]}, "run_times": {"this_property": ["r²SCAN single point with band energies, 2 runs (9 atoms, 270 k-points): 25 s (bands at 56 k-points) and 35 s (bands at 108 k-points) on 4 vCPUs (AMD EPYC).", "r²SCAN single point with band energies, 5 runs (9 atoms, 270 k-points): from 23 s (bands at 252 k-points) to 34 s (bands at 629 k-points) on 16 vCPUs (AMD EPYC), summing to 2.3 min.", "BoltzTraP2, band interpolation and Boltzmann transport, 4 runs (9 atoms, 5 bands): from 5 s (56 irreducible k-points) to 7 s (629 irreducible k-points) on 4 vCPUs (Intel Xeon), summing to 22 s.", "Together these used 42 vCPU-minutes."]}}